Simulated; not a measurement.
{"formula": "C8H8OS2", "space_group": "P-1", "property": "effective masses", "method": {"name": "r²SCAN+rVV10 without spin–orbit coupling or phonons, as the bare bands' conductivity masses, averaged over each edge's carriers at 300 K", "program": "The DFT code and BoltzTraP2 26.3.1"}, "notes": ["A carrier's mass is the harmonic mean over directions.", "The distance to the next band is the least at one k-point, among the states within 0.1 eV of the edge.", "Coordinates of k are in the reciprocal axes of the conventional cell.", "The remaining notes are on the crystal's structure and ground state.", "In a crystal of molecules, the gap in r²SCAN+rVV10 was typically 35 to 45% narrower than by G₀W₀ in our tests."], "structure": {"cell": {"a": 6.689, "b": 8.034, "c": 8.1, "alpha": 82.22, "beta": 85.82, "gamma": 62.79}, "sites": [["C", "2i", 0.0884, 0.3084, 0.3682], ["C", "2i", 0.1311, 0.1998, 0.085], ["C", "2i", 0.1637, 0.3311, 0.188], ["C", "2i", 0.1925, 0.1055, 0.4415], ["C", "2i", 0.2171, 0.0458, 0.6125], ["C", "2i", 0.2524, 0.9986, 0.1617], ["C", "2i", 0.2729, 0.9631, 0.3383], ["C", "2i", 0.3426, 0.846, 0.0754], ["H", "2i", 0.0488, 0.7601, 0.9199], ["H", "2i", 0.0696, 0.4771, 0.1335], ["H", "2i", 0.0954, 0.6318, 0.6256], ["H", "2i", 0.1362, 0.3875, 0.4431], ["H", "2i", 0.1554, 0.1523, 0.7009], ["H", "2i", 0.1906, 0.2124, 0.9569], ["H", "2i", 0.3409, 0.299, 0.1864], ["H", "2i", 0.3383, 0.8534, 0.9405], ["O", "2i", 0.3069, 0.8734, 0.6677], ["S", "2i", 0.4049, 0.7287, 0.4229], ["S", "2i", 0.4693, 0.6272, 0.1849]], "relaxed_in": "r²SCAN+rVV10", "starting_structure": "a measured one from the Crystallography Open Database"}, "values": {"electron_mass_mₑ": 12, "electron_masses_by_direction_mₑ": {"at 14° from a": 7.4, "at 13° from [01−1]": 13, "at 7° from [1−1−1]": 22}, "electron_density_of_states_mass_mₑ": 11, "effective_density_of_conduction_states_at_300_K_per_cm3": 9.5e+20, "conduction_bottom_at": "near k = (0.36, 0.08, 0.45)", "distance_to_the_next_conduction_band_eV": 0.0, "hole_mass_mₑ": 4.9, "hole_masses_by_direction_mₑ": {"at 21° from c": 3.7, "at 23° from [01−1]": 4.3, "at 12° from the normal to the bc plane": 8.3}, "hole_density_of_states_mass_mₑ": 4.4, "effective_density_of_valence_states_at_300_K_per_cm3": 2.3e+20, "valence_top_at": "zone-boundary point k = (0, 0.5, 0.5)", "distance_to_the_next_valence_band_eV": 0.11}, "ground_state": {"method": "r²SCAN+rVV10", "program": "dft", "energy_above_hull_meV_per_atom": 167, "magnetic_order": "none"}, "notes_on_the_results": {"on_the_method": {"known_error": "We have no test on crystals of molecules or on bands as narrow as its electrons' and holes', whose masses depend strongly on the functional, and whose real carriers often hop as small polarons."}}, "run_times": {"this_property": ["r²SCAN+rVV10 single point with band energies, 6 runs (38 atoms, 36 k-points): from 5 s (bands at 28 k-points) to 19 s (bands at 293 k-points) on 16 vCPUs, summing to 77 s.", "BoltzTraP2, band interpolation and Boltzmann transport (38 atoms, 4 bands, 355 irreducible k-points): 5 s on 4 vCPUs (AMD EPYC).", "Together these used 21 vCPU-minutes."]}}